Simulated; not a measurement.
{"formula": "SrRh2O4", "space_group": "Pmmn", "property": "band gap under pressure", "method": {"name": "r²SCAN, from cells of slightly less and more volume with the shape and atoms relaxed, at 0 K", "program": "dft", "known_error": "In our tests of r²SCAN on nine mostly stiff crystals without moments, the gap's dE/d ln V was on average 1.0 eV from the measured one and its dE/dP 7 meV per GPa, though a soft crystal's error per GPa can be many times that."}, "notes": ["The remaining notes are on the crystal's structure and ground state.", "In our tests on compounds of Rh, Ir, Pd, Pt or Au with oxygen or a halogen, the gap in r²SCAN was typically 30 to 50% narrower than HSE06's, which may itself be too wide."], "caution": "Some of these results are doubtful; see the notes after them.", "values": {"gap_slope_with_pressure_meV_per_GPa": 13.4, "gap_slope_with_log_volume_eV": -1.81, "least_direct_gap_slope_with_log_volume_eV": -0.9, "hydrostatic_bulk_modulus_GPa": 135}, "structure": {"origin_choice": 2, "cell": {"a": 6.176, "b": 11.326, "c": 5.357}, "sites": [["Sr", "2a", 0.25, 0.25, 0.1433], ["Sr", "2b", 0.25, 0.75, 0.463], ["Rh", "4c", 0, 0, 0], ["Rh", "4e", 0.25, 0.0055, 0.502], ["O", "4e", 0.25, 0.0923, 0.8355], ["O", "4e", 0.25, 0.5861, 0.1706], ["O", "8g", 0.0039, 0.5939, 0.6658]], "relaxed_in": "r²SCAN", "starting_structure": "a calculated one from the Materials Project"}, "ground_state": {"method": "r²SCAN", "program": "dft", "energy_above_hull_meV_per_atom": 5, "band_gap_eV": 1.71, "magnetic_order": "none"}, "notes_on_the_results": {"notes": ["With 2% less and more volume (steps of 0.02 in ln V), and the shape and atoms relaxed, the pressure changes by +2.82 and −2.58 GPa, which is a bulk modulus of 135 GPa. Each 1% of volume changes a by 0.30%, b by 0.43% and c by 0.27%.", "The r²SCAN gap changes by +36 meV when squeezed and by −36 meV when stretched, so dE/d ln V is −1.81 eV and dE/dP is 13.4 meV per GPa.", "The least direct gap changes by +17 meV when squeezed and by −19 meV when stretched, so its dE/d ln V is −0.90 eV and its dE/dP is 6.6 meV per GPa.", "A slope of under 1 eV in the volume is within the method's error, so even its sign is unsure.", "The remaining notes are on the crystal's structure and ground state.", "The crystal lies 5 meV per atom above another structure of this formula, one built by analogy with a form of CaRh₂O₄, in space group Pnma."]}, "run_times": {"this_property": ["r²SCAN relaxation in a fixed cell, 6 runs (28 atoms, 108 k-points): from 17 s (2 steps) to 28 s (4 steps) on 16 vCPUs (AMD EPYC), summing to 2.2 min.", "r²SCAN single point with band energies, 3 runs (28 atoms, 24 k-points, bands at 30 k-points): 11 to 12 s each on 16 vCPUs (AMD EPYC), summing to 34 s.", "Together these used 44 vCPU-minutes."]}}